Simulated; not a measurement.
{"step": "Ni(PF3)4* → Ni(PF3)3* + PF3*", "covered_by": "C2H5*, 8 in the cell, or 4.9 a nm²", "face": "NiAl(110)", "about": "Part of a network of reactions for the thermal atomic layer deposition of NiAl on itself. The slab was cut from the crystal at rev-vdW-DF2's lattice (a = 2.881 Å), and is 6.2 Å thick, with its lowest 50% of atoms held and Al and Ni outermost. In rev-vdW-DF2 it had the lowest surface energy of 8 endings of 5 low-index faces that aren't polar, each in its smallest cell, at chemical potentials midway between those of the film's equilibria with its two neighbouring solids. In rev-vdW-DF2's tests of this slab with Cl, CO and an adatom, a finer k-mesh than the energies' moved an energy of adsorption by up to 0.02 eV (1.2%), a wider cell (where the site was the same) by 0.01 eV (1.1%), and more held layers by 0.04 eV (2.9%), where the percentages are of those energies' mean size.", "method": "Plane-wave PAW DFT in our DFT code. rev-vdW-DF2 made the structures and vibrations, from starts that learned potentials proposed, and r²SCAN+rVV10, optB88-vdW and RPBE are single points on those structures. optB88-vdW is close kin to rev-vdW-DF2, so their agreement shows little. RPBE has no dispersion, so it binds large fragments too weakly, to the slab and to each other. A star marks what is adsorbed. Energies are electronic, with no zero-point energy unless they say so. PET-MAD ran with D3 dispersion. The slab is Al56Ni56, with its lowest 56 atoms held, in a cell of 1.64 nm² by 27.5 Å, with a dipole correction. Its k-mesh is 2×2 shifted for structures and 3×3 for energies, which are extrapolated from a Gaussian smearing of 0.2 eV. Each energy had a search for lower electronic states. rev-vdW-DF2's also tested for a magnet, and the other methods have spin only where it found one. In a bond or a structure the slab's atoms are marked (s) and the layer's (l), and z is from the slab's highest atom under the layer alone. Atoms count as bonded within 1.22 times the sum of their covalent radii plus 0.1 Å, and hollows of different stacking aren't told apart. Wavenumbers are with the slab held still, so by the reduced mass the stretch of a bond to one of its atoms is too low, by up to about half where that atom is much the lighter. The layer is held still too, so the stretch of a heavy atom's bond to one of its light atoms can be several times too low. The layer's copies are spectators, and whatever the equation names is added to them. Every structure has that same count, which stay whole on the slab but are arranged anew, and its energy is taken against the layer alone, as its own search arranged it, which needn't be the lowest way. What is added can squeeze the spectators into the rest of a small cell, which can cost more than on a wide face at this coverage. Only a metal atom that is added, bare or in a complex, may bond to spectators, and not if one of its ligands is their like. Any other bond to one counts as another species, and so as another step. Whether such a layer would form, or last at a process's temperature, isn't tested here. Each reactant and product is at its lowest found, in a cell of its own with the whole layer. But Ni(PF3)4* was sought by landing the free molecule, so a lower form may lie behind a barrier. A path may pass through such a form, and the values still count from the given one.", "the_layer_alone_in_rev-vdW-DF2": {"copies_by_their_bonds": {"C to 1 Al": 5, "C to 1 Al and 1 Ni": 2, "C to 1 Ni": 1}}, "search": "The learned potential PET-MAD began 18 scans and 40 guesses with the bonds half made, tried tops in 112 further arrangements of the spectators, and refined the lowest. DFT tried 3 of its lowest paths, and a lower one may exist. Moves between sites, of the spectators too, are taken to be faster than the step.", "known_errors": ["Against 15 barriers of small molecules on Ru, Rh, Ir and NiAl, derived from measurements (three are those of functionals that match molecular beams, one of them RPBE), the mean absolute error was 0.41 eV (46% of the mean size) in rev-vdW-DF2, 0.50 (55%) in r²SCAN+rVV10, 0.35 (39%) in optB88-vdW and 0.16 (18%) in RPBE. On average rev-vdW-DF2 put the 7 from the gas 0.56 eV (77%) too low, the 5 splittings on the surface 0.29 eV (31%) too low and the 3 recombinations 0.28 eV (22%) too high. In rev-vdW-DF2, 29 differences between them of over 0.2 eV (0.87 on average) were 58% off, and 86% had the right sign. So rev-vdW-DF2 missed our pass mark (0.2 eV and 25%, with differences under 50% off and 85% right in sign). RPBE met it. Trends between faces are barely tested. No measured case had a halogen, a precursor or a large ligand, or was on Mo or a silicide.", "In all 26 whole reactions that were checked against tabulated enthalpies (of metal halides, carbonyls and RuO₄), all four methods put the way from the gaseous precursor to the film too far uphill, by a mean 1.6 to 1.9 eV a molecule (47% to 57% of the mean size). Their spread doesn't show this error, and how it's shared among the steps is unknown.", "That check is of clean faces. Among spectators only two values were checked, water's binding among O on Ru and CO's barrier to burning among O on Rh (with 0.44 of a layer, against the measured 0.5), and the mean absolute error was 0.18 eV (20% of the mean size) in rev-vdW-DF2, 0.33 (37%) in r²SCAN+rVV10, 0.18 (21%) in optB88-vdW and 0.27 (30%) in RPBE. These are too few for a pass.", "A lower arrangement may exist. A fragment that is no step's reactant has seldom had such a start.", "Of 161 random states and tops on covered faces, a search twice as long from another seed found one lower by over 0.1 eV for 29 (18%), by 1.12 eV at most, and only a higher one for 25. It found one for 1 of the 2 that had none.", "In 14 random cases with no spin in the narrower cells, VASP's r²SCAN+rVV10 gave the saddles' heights over their two ends within 0.008 eV of this program's on average (1.0% of their mean size), and 0.04 eV at worst."], "outcome": "In DFT a rough band between a minimum of the reactants and one of the products showed no saddle above both, so the top is the highest minimum on it.", "top_above_the_reactants_eV": {"covered": {"rev-vdW-DF2": 1.44, "r²SCAN+rVV10": 1.69, "optB88-vdW": 1.39, "RPBE": 1.52, "range": "0.30 eV, 20% of their mean size (0.30 eV without RPBE)"}, "clean": {"rev-vdW-DF2": 1.29, "r²SCAN+rVV10": 1.52, "optB88-vdW": 1.2, "RPBE": 1.47}}, "top_above_the_free_molecule_eV": {"covered": {"rev-vdW-DF2": 0.96, "r²SCAN+rVV10": 1.13, "optB88-vdW": 0.67, "RPBE": 1.8, "range": "1.13 eV, 99% of their mean size (0.46 eV without RPBE)", "signs": "agree"}, "clean": {"rev-vdW-DF2": 0.84, "r²SCAN+rVV10": 1.01, "optB88-vdW": 0.57, "RPBE": 1.66}}, "rise_of_the_top_from_the_clean_face_eV": {"rev-vdW-DF2": 0.12, "r²SCAN+rVV10": 0.13, "optB88-vdW": 0.1, "RPBE": 0.14, "range": "0.04 eV, 33% of their mean size (0.03 eV without RPBE)", "signs": "agree"}, "rates": {"about": "By transition-state theory, at kT/h over the highest in free energy of the top and the two sides, with no tunnelling, diffusion or count of equivalent paths. Where two fragments meet, a constant is per site, and is to be multiplied by both coverages. The adsorbate's atoms vibrate harmonically on a rigid slab, with imaginary modes and those under 50 cm⁻¹ raised to that, which understates the entropy of what is loosely bound. They leave out the layer's own vibrations and the entropy of its arrangements. The products apart have no energy here, so no rise to them is counted.", "°C": [200, 300, 400], "forward": {"rev-vdW-DF2_zero_point_change_to_the_top_eV": -0.07, "rev-vdW-DF2_prefactor_over_the_top_at_300_°C_per_s": "1.1e+15", "log10_rate_constant_per_s": {"rev-vdW-DF2": [0.2, 2.9, 4.9], "r²SCAN+rVV10": [-2.5, 0.7, 3.0], "optB88-vdW": [0.8, 3.4, 5.2], "RPBE": [-0.6, 2.2, 4.3], "range": [3.3, 2.7, 2.2], "range_without_RPBE": [3.3, 2.7, 2.2]}}, "from_the_gas": {"about": "Of an ideal gas that is trapped at every collision, and then either leaves or takes this step, on 15 sites a nm². It assumes a free way to where the path begins, which may be a ready hole in the layer, so the real chance may be orders of magnitude lower.", "collisions_per_site_and_s_at_10_Pa": [4000.0, 3600.0, 3300.0], "log10_chance_per_collision_if_the_way_in_is_free": {"rev-vdW-DF2": [-12.4, -10.4, -8.9], "r²SCAN+rVV10": [-14.3, -11.9, -10.2], "optB88-vdW": [-9.4, -7.9, -6.8], "RPBE": [-21.3, -17.7, -15.2], "range": [11.9, 9.8, 8.4], "range_without_RPBE": [4.9, 4.0, 3.4]}}}, "in_rev-vdW-DF2": {"apart": {"Ni(PF3)4*": "it lies clear of the slab"}, "along_the_path": {"before": {"eV_against_the_top_on_the_structures_mesh": -1.33, "parting_Ni1–P11_Å": 2.1, "bonded": "it lies clear of the slab"}, "top": {"eV_against_the_top_on_the_structures_mesh": 0.0, "parting_Ni1–P11_Å": 3.81, "bonded": "it lies clear of the slab"}, "after": {"eV_against_the_top_on_the_structures_mesh": 0.0, "parting_Ni1–P11_Å": 3.81, "bonded": "it lies clear of the slab"}}, "at_the_top": {"bonds_to_the_slab_Å": "none, and the nearest contact is 4.04 Å", "own_bonds_Å": {"Ni1–P3": 2.08, "F2–P3": 1.58, "P3–F4": 1.58, "P3–F5": 1.58, "Ni1–P7": 2.08, "F6–P7": 1.59, "P7–F8": 1.59, "P7–F9": 1.58, "F10–P11": 1.59, "P11–F12": 1.59, "P11–F13": 1.59, "Ni1–P15": 2.09, "F14–P15": 1.58, "P15–F16": 1.59, "P15–F17": 1.58}, "bader_charge_e": -0.17, "bader_charges_e": {"Ni1": 0.05, "F2": -0.8, "P3": 2.33, "F4": -0.79, "F5": -0.8, "F6": -0.81, "P7": 2.31, "F8": -0.79, "F9": -0.79, "F10": -0.79, "P11": 2.37, "F12": -0.8, "F13": -0.8, "F14": -0.79, "P15": 2.32, "F16": -0.8, "F17": -0.79}, "work_function_eV": {"the_layer_alone": 4.01, "with_it": 4.22}, "wavenumbers_cm-1": "3i 12 17 19 24 25 28 31 33 37 40 41 45 49 55 56 62 63 135 143 153 193 200 203 219 309 317 318 321 331 340 340 349 354 355 444 478 479 489 773 782 786 793 797 797 808 810 815 818 825 845", "to_the_nearest_spectators_Å": ["F16–H(l) 2.37", "F6–H(l) 2.67", "F6–H(l) 2.71"], "structure_Å": "Ni1 0.00 0.00 5.89; F2 -1.82 0.90 8.34; P3 -0.37 0.47 7.88; F4 -0.12 -0.68 8.93; F5 0.43 1.61 8.63; F6 1.95 0.94 3.45; P7 1.71 0.81 5.02; F8 2.16 2.29 5.39; F9 3.06 0.08 5.38; F10 -1.42 5.14 6.29; P11 -1.27 3.58 5.99; F12 -2.74 3.34 5.41; F13 -0.50 3.71 4.60; F14 -0.12 -3.00 5.00; P15 -0.99 -1.70 5.19; F16 -1.77 -1.74 3.80; F17 -2.14 -2.35 6.07; H(l) -2.36 -0.38 1.95; H(l) 1.32 3.05 1.95; H(l) 3.78 1.34 1.49"}}, "notes": ["In RPBE the reactant lies above the free molecule at this structure, so barriers and rates from that state mean little there."], "run_times": ["a search for a fragment's layers with the learned potential PET-MAD (238 atoms): 16,288 s on 16 vCPUs (Intel Xeon).", "anneals by molecular dynamics, and relaxations with a learned potential, and not DFT (168 atoms): 111 s on one shared H100.", "relaxations with a learned potential, and not DFT (168 atoms): 2 s on one shared H100.", "rev-vdW-DF2 relaxation of a slab in our DFT code, 4 runs (168 atoms): 403 to 676 s each on 16 vCPUs (AMD EPYC, Intel Xeon).", "rev-vdW-DF2 single point on a slab in our DFT code, with a search for lower electronic states, 3 runs (168 atoms): 129 to 836 s each on 16 vCPUs (AMD EPYC, Intel Xeon).", "a search for a fragment's poses with the learned potential PET-MAD (129 atoms): 762 s on 16 vCPUs (AMD EPYC).", "a search for a step's saddles with the learned potential PET-MAD, 2 runs (129 to 185 atoms): 6,511 to 6,816 s each on 16 vCPUs (AMD EPYC, Intel Xeon).", "a search for a fragment's poses among spectators with the learned potential PET-MAD (185 atoms): 1,084 s on 16 vCPUs (AMD EPYC).", "rev-vdW-DF2 search for a saddle and its ends in our DFT code, with the learned potential PET-MAD choosing the steps (185 atoms): 5,995 s on 16 vCPUs (AMD EPYC).", "r²SCAN+rVV10 single point on a slab in our DFT code, with a search for lower electronic states, 2 runs (168 to 185 atoms): 371 to 510 s each on 16 vCPUs (AMD EPYC, Intel Xeon).", "optB88-vdW single point on a slab in our DFT code, with a search for lower electronic states, 2 runs (168 to 185 atoms): 115 to 185 s each on 16 vCPUs (AMD EPYC, Intel Xeon).", "RPBE single point on a slab in our DFT code, with a search for lower electronic states, 2 runs (168 to 185 atoms): 134 to 142 s each on 16 vCPUs (Intel Xeon).", "a run of our DFT code that needed more memory (185 atoms): 681 s on 16 vCPUs (AMD EPYC).", "rev-vdW-DF2 single point on a slab in our DFT code, with a search for lower electronic states (185 atoms): 472 s on 32 vCPUs (Intel Xeon).", "rev-vdW-DF2 force constants of an adsorbate by finite differences in our DFT code, 3 runs (185 atoms): 1,050 to 2,478 s each on 16 vCPUs (AMD EPYC, Intel Xeon)."]}